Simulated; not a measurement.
{"step": "CH2C(C)C(CH2)CH2* → CH2C(C)C(CH)CH2* + H*", "face": "Ru(10-15)", "about": "Part of a network of reactions for the thermal atomic layer deposition of Ru on itself. The slab was cut from the crystal at rev-vdW-DF2's lattice (a = 2.711, c = 4.276 Å), and is 7.2 Å thick, with its lowest 50% of atoms held. It has narrow (0001) terraces, between steps of both close-packed sorts. In rev-vdW-DF2's tests of this slab with Cl, CO and an adatom, a finer k-mesh than the energies' moved an energy of adsorption by up to 0.01 eV (0.6%), a wider cell (where the site was the same) by 0.01 eV (0.6%), and more held layers by 0.13 eV (7.0%), where the percentages are of those energies' mean size.", "method": "Plane-wave PAW DFT in our DFT code. rev-vdW-DF2 made the structures and vibrations, from starts that learned potentials proposed, and r²SCAN+rVV10, optB88-vdW and RPBE are single points on those structures. optB88-vdW is close kin to rev-vdW-DF2, so their agreement shows little, and RPBE has no dispersion, so it binds large fragments too weakly. A star marks what is adsorbed. Each fragment is alone in its cell on a clean face, where a film that grows is crowded and rough. Energies are electronic, with no zero-point energy unless they say so. The slab is Ru80, with its lowest 40 atoms held, in a cell of 1.35 nm² by 22.5 Å, with a dipole correction. Its k-mesh is 2×2 shifted for structures and 3×3 for energies, which are extrapolated from a Gaussian smearing of 0.2 eV. Each energy had a search for lower electronic states. rev-vdW-DF2's also tested for a magnet, and the other methods have spin only where it found one. Wavenumbers are with the slab held still, so by the reduced mass the stretch of a bond to one of its atoms is too low, by up to about half where that atom is much the lighter. Reactants and products are each at their lowest found, and apart, from runs that aren't among those timed here. Atoms count as bonded within 1.22 times the sum of their covalent radii plus 0.1 Å, and hollows of different stacking aren't told apart.", "search": "The learned potential PET-MAD began 18 scans and 40 guesses with the bonds half made, and refined the lowest, which it also tried at 24 other places. Another learned potential climbed from 32 copies of the lowest tops. DFT tried 2 of the lowest paths, and a lower one may exist. Moves between sites and conformers are taken to be faster than the step. One calculator jumped between all these structures, which is the likely cause of any warning on its trajectory's energy.", "known_errors": ["Against 15 barriers of small molecules on Ru, Rh, Ir and NiAl, derived from measurements (three are those of functionals that match molecular beams, one of them RPBE), the mean absolute error was 0.41 eV (46% of the mean size) in rev-vdW-DF2, 0.50 (55%) in r²SCAN+rVV10, 0.35 (39%) in optB88-vdW and 0.16 (18%) in RPBE. On average rev-vdW-DF2 put the 7 from the gas 0.56 eV (77%) too low, the 5 splittings on the surface 0.29 eV (31%) too low and the 3 recombinations 0.28 eV (22%) too high. In rev-vdW-DF2, 29 differences between them of over 0.2 eV (0.87 on average) were 58% off, and 86% had the right sign. So rev-vdW-DF2 missed our pass mark (0.2 eV and 25%, with differences under 50% off and 85% right in sign). RPBE met it. Trends between faces are barely tested. No measured case had a halogen, a precursor or a large ligand, or was on Mo or a silicide.", "A random 162 steps were searched again on PET-MAD alone, about three times as hard and from another seed. In rev-vdW-DF2 its top was over 0.1 eV lower (about 14% of a typical barrier) in 24, and that much higher in 11. Only 10 of the lower ones were converged saddles that lead to the products, and those were at most 0.5 eV lower.", "As a test of the program alone, VASP made r²SCAN+rVV10 single points on the same structures for 1099 steps of smaller fragments without spin. Its barriers differed from our DFT code's by a mean 0.004 eV (0.6% of their mean size), and by at most 0.03."], "outcome": "The top is a saddle that was converged on DFT's forces, with a negative curvature along its mode. DFT relaxations from its two sides gave the structures before and after it. Those could stop at 0.05 eV/Å, so either may be a shelf and no true minimum.", "top_above_the_reactants_eV": {"rev-vdW-DF2": 0.84, "r²SCAN+rVV10": 0.84, "optB88-vdW": 1.0, "RPBE": 1.2, "range": "0.36 eV, 37% of their mean size (0.16 eV without RPBE)"}, "reaction_energy_eV": {"rev-vdW-DF2": -0.22, "r²SCAN+rVV10": -0.27, "optB88-vdW": -0.15, "RPBE": -0.02, "range": "0.25 eV, 152% of their mean size (0.12 eV without RPBE)", "signs": "too near zero to tell"}, "rates": {"about": "By transition-state theory, at kT/h over the highest in free energy of the top and the two sides, with no tunnelling, diffusion or count of equivalent paths. Where two fragments meet, a constant is per site, and is to be multiplied by both coverages. The adsorbate's atoms vibrate harmonically on a rigid slab, with imaginary modes and those under 50 cm⁻¹ raised to that, which understates the entropy of what is loosely bound.", "°C": [200, 300, 400], "forward": {"rev-vdW-DF2_zero_point_change_to_the_top_eV": -0.2, "rev-vdW-DF2_prefactor_over_the_top_at_300_°C_per_s": "5.5e+12", "log10_rate_constant_per_s": {"rev-vdW-DF2": [5.8, 7.1, 8.0], "r²SCAN+rVV10": [5.8, 7.1, 8.0], "optB88-vdW": [4.1, 5.7, 6.8], "RPBE": [2.0, 3.9, 5.3], "range": [3.8, 3.2, 2.7], "range_without_RPBE": [1.7, 1.4, 1.2]}}, "backward": {"rev-vdW-DF2_zero_point_change_to_the_top_eV": -0.02, "rev-vdW-DF2_prefactor_over_the_top_at_300_°C_per_s": "1.0e+13", "log10_rate_constant_per_s": {"rev-vdW-DF2": [1.8, 3.8, 5.2], "r²SCAN+rVV10": [1.4, 3.5, 4.9], "optB88-vdW": [0.8, 3.0, 4.5], "RPBE": [0.1, 2.4, 4.1], "range": [1.7, 1.4, 1.1], "range_without_RPBE": [1.0, 0.8, 0.7]}}}, "in_rev-vdW-DF2": {"apart": {"CH2C(C)C(CH2)CH2*": "C to 3 Ru; C to 2 Ru; C to 1 Ru (×4)", "CH2C(C)C(CH)CH2*": "C to 3 Ru (×2); C to 2 Ru; C to 1 Ru (×2)", "H*": "H to 2 Ru"}, "along_the_path": {"before": {"eV_against_the_top_on_the_structures_mesh": -0.38, "parting_C10–H12_Å": 1.15, "bonded": "C to 4 Ru; C to 2 Ru (×2); C to 1 Ru (×3)"}, "top": {"eV_against_the_top_on_the_structures_mesh": 0.0, "parting_C10–H12_Å": 1.58, "bonded": "C to 4 Ru; C to 2 Ru (×2); C to 1 Ru (×3); H to 1 Ru"}, "after": {"eV_against_the_top_on_the_structures_mesh": -0.66, "parting_C10–H12_Å": 2.93, "bonded": "C to 4 Ru; C to 1 Ru (×4); C to 2 Ru; H to 2 Ru"}}, "at_the_top": {"bonds_to_the_slab_Å": {"C1–Ru(s)": [2.05, 2.15, 2.19, 2.23], "C2–Ru(s)": [2.39, 2.54], "C3–Ru(s)": [2.17], "C6–Ru(s)": [2.43], "C7–Ru(s)": [2.18], "C10–Ru(s)": [2.08, 2.19], "H12–Ru(s)": [1.74]}, "own_bonds_Å": {"C1–C2": 1.46, "C2–C3": 1.45, "C2–C6": 1.47, "C6–C7": 1.46, "C6–C10": 1.5}, "bader_charge_e": -1.25, "bader_charges_e": {"C1": -0.55, "C2": -0.05, "C3": -0.16, "C6": -0.07, "C7": -0.17, "C10": -0.3}, "work_function_eV": {"clean": 4.87, "with_it": 4.5}, "d_band_centre_of_the_bonded_atoms_when_clean_eV": -1.44, "largest_move_of_a_slab_atom_Å": 0.12, "wavenumbers_cm-1": "839i 162 228 239 285 331 351 362 395 434 488 508 549 581 613 660 686 767 805 899 902 932 982 1054 1102 1181 1256 1288 1393 1420 1575 2861 2974 2984 3045 3054", "structure_Å": "C1 0.00 0.00 0.16; C2 -1.07 -0.70 0.86; C3 -2.29 -0.06 1.30; H4 -2.16 1.00 1.54; H5 -2.88 -0.59 2.05; C6 -0.85 -2.15 0.94; C7 -1.93 -3.04 1.32; H8 -1.62 -4.03 1.68; H9 -2.71 -2.61 1.96; C10 0.59 -2.56 1.03; H11 0.90 -2.71 2.09; H12 0.31 -4.00 0.46; Ru(s) -0.61 -1.45 -1.37; Ru(s) -0.85 1.24 -1.48; Ru(s) 1.73 -1.24 -0.11; Ru(s) 1.38 1.49 -0.12; Ru(s) -3.01 -0.32 -0.73; Ru(s) -2.67 -3.09 -0.73; Ru(s) 1.95 -3.86 -0.09"}}, "run_times": ["a search for a fragment's poses with the learned potential PET-MAD (92 atoms): 725 s on 16 vCPUs (AMD EPYC).", "a search for a step's saddles with the learned potential PET-MAD (92 atoms): 403 s on 16 vCPUs (Intel Xeon).", "rev-vdW-DF2 search for a saddle and its ends in our DFT code, with the learned potential PET-MAD choosing the steps (92 atoms): 1,865 s on 16 vCPUs (Intel Xeon).", "rev-vdW-DF2 relaxation of a slab in our DFT code (80 atoms): 45 s on 16 vCPUs (AMD EPYC).", "rev-vdW-DF2 single point on a slab in our DFT code, with a search for lower electronic states, 3 runs (80 to 92 atoms): 29 to 1,252 s each on 16 vCPUs (AMD EPYC, Intel Xeon).", "r²SCAN+rVV10 single point on a slab in our DFT code, with a search for lower electronic states, 2 runs (80 to 92 atoms): 156 to 260 s each on 16 vCPUs (AMD EPYC).", "optB88-vdW single point on a slab in our DFT code, with a search for lower electronic states, 2 runs (80 to 92 atoms): 54 to 62 s each on 16 vCPUs (AMD EPYC).", "RPBE single point on a slab in our DFT code, with a search for lower electronic states, 2 runs (80 to 92 atoms): 37 to 59 s each on 16 vCPUs (AMD EPYC).", "searches for saddles and their ends with a learned potential, and not DFT (92 atoms): 16 s on one shared H100.", "rev-vdW-DF2 force constants of an adsorbate by finite differences in our DFT code, 2 runs (92 atoms): 818 to 2,426 s each on 16 vCPUs (AMD EPYC, Intel Xeon)."]}